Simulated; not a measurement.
{"formula": "Y2Pt3CuSi4", "space_group": "P-4m2", "property": "optical response and colour of a metal", "method": {"name": "r²SCAN", "program": "dft", "known_error": "In our tests on 21 metals, its reflectance near 633 nm missed the measured one by 4 percentage points in the median, but by 19 to 28 in copper, TiN and AuAl₂, and in an earlier test by 38 in VN."}, "notes": ["The spectrum is that of independent particles, without local fields or spin–orbit coupling. The free electrons' damping isn't calculated, but taken as 0.1 eV. The transitions between bands are smeared by 0.1 eV, and their lifetimes, which would smooth peaks and dips, are left out.", "A reflectance is a flat surface's at normal incidence, and the colour is that of its mirror reflection in daylight. They and ε are means over polarisations. The film is free-standing and has that mean ε, and the sunlight is AM1.5G. The sphere is far smaller than the wavelength, and a value for a range is a mean over photon energy. The dip is the lowest clear local minimum from 390 to 750 nm, and its place is only rough.", "The lowest plasmon is taken as the first energy at which ε₁ rises through zero with an ε₂ under 2, or under 5 if that zero is sharp. The strongest peak of energy loss can lie far higher. Over 8 eV ε₁ often grazes zero, so the plasmon can be many eV wide, and another zero could have counted. Its energy hasn't been tested against measurement."], "structure": {"cell": {"a": 4.124, "c": 9.919}, "sites": [["Y", "2g", 0, 0.5, 0.2466], ["Pt", "1a", 0, 0, 0], ["Pt", "2g", 0, 0.5, 0.626], ["Cu", "1b", 0.5, 0.5, 0], ["Si", "1c", 0.5, 0.5, 0.5], ["Si", "1d", 0, 0, 0.5], ["Si", "2g", 0, 0.5, 0.868]], "relaxed_in": "r²SCAN", "starting_structure": "a calculated one from the Alexandria database"}, "values": {"unscreened_plasma_energy_of_free_electrons_eV": 5.23, "least_unscreened_plasma_energy_over_polarisations_eV": 4.21, "polarisation_of_plasmon_and_onset": "across c", "lowest_plasmon_eV": 17.97, "interband_onset_eV": null, "reflectance_percent": {"450 nm": 38, "550 nm": 40, "633 nm": 53, "650 nm": 55}, "permittivity_at_633_nm": {"ε1": -4.4, "ε2": 10}, "dip_in_reflectance": {"wavelength_nm": 480, "reflectance_percent": 37}, "interband_ε2": {"0.5 eV": 44, "0.75 eV": 28, "1 eV": 23, "1.25 eV": 21, "1.5 eV": 18, "2 eV": 9.5, "3 eV": 10, "5 eV": 8.3}, "plasmonic_quality_−ε1/ε2_at_633_nm": 0.42, "colour_CIELAB": {"L*": 71, "a*": 9, "b*": 4, "C*": 10}, "sunlight_absorbed_by_an_opaque_piece_percent": 42, "daylight_through_a_10_nm_film_percent": 43, "width_of_hyperbolic_range_eV": 0.0, "absorption_of_a_small_sphere_in_water_um2_per_um3": {"400 to 700 nm": 21, "700 to 1350 nm": 6.9}, "mean_interband_ε2_from_800_to_2500_nm": 26}, "ground_state": {"method": "r²SCAN", "program": "dft", "energy_above_hull_meV_per_atom": 0, "magnetic_order": "none"}, "notes_on_the_results": {"notes": ["The free electrons' plasma energy is 5.23 eV (5.7 across c and 4.2 along c). The plasmon is given for light polarised across c, where the crystal conducts best. That polarisation's ε₁ first rises through zero at 2.14 eV, but with an ε₂ of 8.6 that is too damped to count as a plasmon. The lowest zero that is sharp, or has little loss, is the plasmon at 17.97 eV.", "Up to 8 eV, the mean ε₂ of the transitions between bands has a local peak of 11 at 2.9 eV. For light polarised across c, the ε₂ of the transitions between bands is already over 1 at 0.3 eV, the lowest energy that is looked at, so no onset is given. A clear window, in which it stays under 1 just above the plasmon, is looked for only where the plasmon lies under 5 eV.", "At 633 nm, by axis, ε is −3.0 + 9.8i across c and −7.0 + 12i along c. Depending on the polarisation, it reflects 49% across c and 60% along c, a contrast of 11 points.", "Between 0.5 and 5 eV, a small sphere of it in water absorbs with its most prominent peak at 2.14 eV, where its cross-section for each volume is 24 μm² per μm³ and ε is −3.8 + 8.9i for the polarisation that absorbs most. By 5 eV that cross-section has risen further, to 51. The sphere's plasmon needs ε₁ near −3.5 and a small ε₂.", "From 5.15 eV to 6.01 eV, ε₁ is negative for one polarisation and positive for another, and that is the widest of several such stretches. But to count as hyperbolic it has to be larger in size than ε₂ in both, and no such range is 0.05 eV wide. Within that stretch it comes nearest at 5.78 eV, where ε is 1.0 + 6.5i across c and −1.0 + 6.6i along c."]}, "run_times": {"this_property": ["r²SCAN single point with independent-particle optics (10 atoms, 384 k-points, 76 empty bands, k·p interpolation between the k-points): 27 min on 4 vCPUs (AMD EPYC)."]}}